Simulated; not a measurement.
{"formula": "Ba2CrNbO6", "space_group": "Fm-3m", "property": "magnetic ground state among collinear orders", "method": {"name": "r²SCAN+U (U = 1 eV on Cr)", "program": "dft", "known_error": "On oxides and halides with a U in our tests, it told rightly whether a magnet has a net moment or is an antiferromagnet in 158 of 184, missed measured ordered moments by 0.3 μB on average, and gave an order to 10 of 11 that really have none. Its competing phases and elements may have used one too. Put on one zero, their energies agreed within 0.13 meV per atom in nine of ten, but about one magnetic run in fifty ended in another state."}, "notes": ["The moments are spins alone, and a site's is that within a sphere whose radius is about 0.4 of its atom's shortest bond.", "In our tests on oxides, the gap in r²SCAN with a U missed measured ones by 0.5 eV on average, and was about as often too wide as too narrow."], "caution": "Some of these results are doubtful; see the notes after them.", "structure": {"cell": {"a": 8.06}, "sites": [["Ba", "8c", 0.25, 0.25, 0.25], ["Cr", "4a", 0, 0, 0], ["Nb", "4b", 0.5, 0.5, 0.5], ["O", "24e", 0.2515, 0, 0]], "relaxed_in": "r²SCAN+U (U = 1 eV on Cr)", "starting_structure": "a calculated one from the Alexandria database"}, "values": {"magnetic_order": "antiferromagnetic", "kind_of_order_is_decided_in_this_method": true, "net_moment_μB_per_formula_unit": 0.0, "site_moments_μB": {"Cr": [2.42, -2.42]}, "list_of_orders": [{"order": "the ground state's order (spins opposed in 2/3 of the Cr–Cr pairs at 5.70 Å)", "energy_meV_per_magnetic_atom": -22}, {"order": "spins opposed in half of the Cr–Cr pairs at 5.70 Å", "energy_meV_per_magnetic_atom": -19.1}, {"order": "parallel spins", "energy_meV_per_magnetic_atom": 0}, {"order": "no moments", "energy_meV_per_magnetic_atom": 2859}]}, "ground_state": {"method": "r²SCAN+U", "program": "dft", "energy_above_hull_meV_per_atom": 0}, "notes_on_the_results": {"notes": ["By their coarse meshes of k-points, the list's energies can be several meV off.", "Spins are opposed in 2/3 of the Cr–Cr pairs at 5.70 Å and in none at 8.06 Å. The spins form alternating (100) layers, 4.0 Å apart.", "This is the lowest state found from four collinear starts. The list's distances and energies, per Cr, are from rougher runs with fewer k-points, on the structure relaxed from parallel spins. With the full k-points, and relaxed only where that promised a gain, this state lies 21 meV per Cr below parallel spins. Relaxing this order promised next to no gain, so its structure is the one to which the parallel start relaxed. In the list, the state at +2859 is a metal."]}}